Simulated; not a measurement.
{"formula": "Zr3NiPdPtAl3", "space_group": "P-6", "property": "relaxed structure and formation energy", "method": {"name": "r²SCAN", "program": "dft", "known_error": "On alloys and other crystals with few anions or none in our tests, it missed measured formation enthalpies by 0.05 eV per atom and volumes by 1.5% on average. Its competing phases and elements may have used any of our builds. Put on one zero, their energies agreed within 0.13 meV per atom in nine of ten, but about one magnetic run in fifty ended in another state."}, "notes": ["A learned potential took the relaxation's first steps, and DFT finished it. No distortion of lower symmetry was looked for, except any that an order of spins or orbitals brings, so the crystal may be unstable against one.", "The values with spin–orbit coupling rest on a further run, with no atom moved. All the others leave it out.", "The hull is built from a list of measured and predicted phases of these elements, in the same method. Most of those were relaxed by a learned potential and then loosely by DFT, which in a few left the potential's cell as it was.", "In our tests the cohesive energies of 22 transition metals missed by 0.4 eV per atom on average, and a compound carries its elements' errors in proportion.", "The states at the Fermi level are averaged over about 0.1 eV.", "Our list of phases has no other structure of this formula, so none was compared."], "values": {"formation_energy_eV_per_atom": -0.872, "energy_above_hull_meV_per_atom": 2, "cohesive_energy_eV_per_atom": 5.57, "band_gap_eV": 0.0, "states_at_fermi_level_per_eV_per_atom": 0.27, "unenhanced_sommerfeld_coefficient_mJ_per_K2_per_mol_of_atoms": 0.63, "density_g_per_cm3": 7.71, "volume_Å3_per_atom": 17.1, "magnetic_order": "none", "formation_energy_with_spin_orbit_eV_per_atom": -0.873, "band_gap_with_spin_orbit_eV": 0.0, "states_at_fermi_level_with_spin_orbit_per_eV_per_atom": 0.27, "dimensions_of_bonding": 3, "is_polar": false, "nearest_neighbours_Å": {"Ni–Al": 2.47, "Pd–Al": 2.73, "Pt–Al": 2.74, "Zr–Pt": 2.8}, "neighbours": {"Zr": "2 Pt at 2.80 Å, 2 Pd at 2.80 Å, 1 Ni at 2.82 Å, 6 Al (2 at 3.03, 2 at 3.04 and 2 at 3.10 Å) and 2 Zr at 3.56 Å", "Ni": "6 Al at 2.47 Å and 3 Zr at 2.82 Å", "Pd": "3 Al at 2.73 Å and 6 Zr at 2.80 Å", "Pt": "3 Al at 2.74 Å and 6 Zr at 2.80 Å", "Al": "2 Ni at 2.47 Å (92° apart), 1 Pd at 2.73 Å, 1 Pt at 2.74 Å, 2 Al at 2.96 Å and 6 Zr (2 at 3.03, 2 at 3.04 and 2 at 3.10 Å)"}, "shortest_distances_of_other_pairs_Å": {"Ni–Ni": 3.56, "Pd–Pd": 3.56, "Pt–Pt": 3.56}, "lowest_mixture_of_other_formulas": [{"formula": "Zr3PdPt2Al3", "space_group": "P-62m", "share_of_atoms": 0.5, "formation_energy_eV_per_atom": -1.028, "structure_is_from": "OQMD"}, {"formula": "ZrNiAl", "space_group": "P-62m", "share_of_atoms": 0.333, "formation_energy_eV_per_atom": -0.677, "structure_is_from": "the Materials Project"}, {"formula": "ZrPdAl", "space_group": "P-62c", "share_of_atoms": 0.167, "formation_energy_eV_per_atom": -0.801, "structure_is_by_analogy": true}], "energy_above_that_mixture_meV_per_atom": 2}, "structure": {"cell": {"a": 7.061, "c": 3.565}, "sites": [["Zr", "3j", 0.3996, 0.001, 0], ["Ni", "1a", 0, 0, 0], ["Pd", "1d", "1/3", "2/3", 0.5], ["Pt", "1f", "2/3", "1/3", 0.5], ["Al", "3k", 0.0011, 0.7584, 0.5]], "relaxed_in": "r²SCAN", "before_relaxation": {"source": "a calculated one from the Open Quantum Materials Database", "space_group": "P-6", "cell": {"a": 7.115, "c": 3.568}, "sites": [["Zr", "3j", 0.3974, 0.0011, 0], ["Ni", "1a", 0, 0, 0], ["Pd", "1d", "1/3", "2/3", 0.5], ["Pt", "1f", "2/3", "1/3", 0.5], ["Al", "3k", 0.0014, 0.7557, 0.5]]}}, "notes_on_the_results": {"notes": ["The formation energy is relative to ω-Zr (lower in r²SCAN than its usual form), ferromagnetic fcc Ni, fcc Pd (ferromagnetic in r²SCAN, unlike the real metal; the moments lower that metal by about 10 meV per Pd atom), fcc Pt and fcc Al.", "No lower state came from starting with parallel spins."]}, "run_times": {"relaxation_and_ground_state": ["The learned potential PET-OMat, first guess at the structure, which DFT may not use (9 atoms): 11 s on 4 vCPUs (AMD EPYC).", "r²SCAN single point, 5 runs (9 atoms): from 10 s (250 k-points, light settings) to 22 s (686 k-points) on 4 vCPUs (AMD EPYC), summing to 86 s.", "r²SCAN relaxation (9 atoms, 297 k-points, 5 steps): 9 s on 16 vCPUs (AMD EPYC).", "r²SCAN single point with band energies (9 atoms, 396 k-points, bands at 192 k-points): 7 s on 16 vCPUs (AMD EPYC).", "r²SCAN single point with density of states (9 atoms, 128 k-points, 1,024-point k-mesh for the density of states): 24 s on 4 vCPUs (AMD EPYC).", "r²SCAN+SOC single point with density of states (9 atoms, 128 k-points, 1,024-point k-mesh for the density of states): 26 s on 16 vCPUs (AMD EPYC).", "Together these used 19 vCPU-minutes."]}}